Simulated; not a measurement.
{"formula": "C18H15NO2", "space_group": "P-1", "property": "Bader charges", "method": {"name": "r²SCAN+rVV10, with Bader's analysis of the density", "program": "our DFT code", "known_error": "In our tests on over 100 crystals, our DFT code's and VASP's mean charges of an element differed by 0.01 e in the median, and by about 0.3 e at most, in perchlorates, where our DFT code's match a calculation with all the electrons."}, "notes": ["Sites are numbered by element in the order of the structure's list, and are given only where an element's atoms differ by 0.05 e or more.", "A Bader charge is not an oxidation state: in a salt it's usually smaller, and in an alloy it also counts how the atoms share the space.", "Our own script averages the atoms' charges, and gives any maximum of the density on a bond between two like atoms of a non-metal or metalloid to those atoms.", "The remaining notes are on the crystal's structure and ground state.", "In a crystal of molecules, the gap in r²SCAN+rVV10 was typically 35 to 45% narrower than by G₀W₀ in our tests."], "values": {"mean_charges_e": {"C": 0.15, "H": 0.06, "O": -1.2, "N": -1.27}, "charges_of_unlike_sites_e": {"C1": 0.0, "C2": 0.0, "C3": -0.03, "C4": -0.04, "C5": -0.04, "C6": -0.02, "C7": -0.04, "C8": -0.02, "C9": -0.03, "C10": -0.03, "C11": 1.42, "C12": -0.04, "C13": -0.04, "C14": -0.04, "C15": -0.03, "C16": 1.45, "C17": -0.02, "C18": 0.3, "H1": 0.04, "H2": 0.06, "H3": 0.07, "H4": 0.08, "H5": 0.02, "H6": 0.05, "H7": 0.04, "H8": 0.05, "H9": 0.04, "H10": 0.08, "H11": 0.08, "H12": 0.06, "H13": 0.06, "H14": 0.1, "H15": 0.08}, "mean_basin_volumes_Å3": {"C": 10.2, "H": 6.2, "O": 17.0, "N": 11.2}}, "structure": {"cell": {"a": 8.773, "b": 9.268, "c": 9.776, "alpha": 116.65, "beta": 105.46, "gamma": 98.73}, "sites": [["C", "2i", 0.0159, 0.1398, 0.236], ["C", "2i", 0.0616, 0.1435, 0.7879], ["C", "2i", 0.0615, 0.0107, 0.2467], ["C", "2i", 0.0804, 0.3039, 0.916], ["C", "2i", 0.0783, 0.445, 0.3375], ["C", "2i", 0.134, 0.3017, 0.2874], ["C", "2i", 0.1565, 0.1319, 0.6916], ["C", "2i", 0.1653, 0.8745, 0.8226], ["C", "2i", 0.193, 0.4488, 0.9483], ["C", "2i", 0.1767, 0.6037, 0.3851], ["C", "2i", 0.2337, 0.0059, 0.303], ["C", "2i", 0.2676, 0.2774, 0.723], ["C", "2i", 0.2871, 0.4368, 0.8517], ["C", "2i", 0.2948, 0.3241, 0.2825], ["C", "2i", 0.3365, 0.6251, 0.3834], ["C", "2i", 0.3768, 0.1923, 0.2221], ["C", "2i", 0.3923, 0.4856, 0.3305], ["C", "2i", 0.4688, 0.9593, 0.2215], ["H", "2i", 0.0083, 0.3155, 0.9928], ["H", "2i", 0.046, 0.5687, 0.6617], ["H", "2i", 0.1425, 0.0091, 0.5901], ["H", "2i", 0.1276, 0.7098, 0.4194], ["H", "2i", 0.1912, 0.8204, 0.9018], ["H", "2i", 0.2039, 0.8043, 0.7207], ["H", "2i", 0.2075, 0.5712, 0.0507], ["H", "2i", 0.2443, 1.0059, 0.8903], ["H", "2i", 0.3397, 0.2645, 0.646], ["H", "2i", 0.3748, 0.5502, 0.8769], ["H", "2i", 0.4134, 0.7488, 0.419], ["H", "2i", 0.4197, 0.8408, 0.2153], ["H", "2i", 0.4122, 0.9683, 0.6739], ["H", "2i", 0.4866, 0.9357, 0.1083], ["H", "2i", 0.4857, 0.5029, 0.676], ["O", "2i", 0.2712, 0.9376, 0.3831], ["O", "2i", 0.4836, 0.2131, 0.1676], ["N", "2i", 0.3484, 0.0535, 0.2429]], "relaxed_in": "r²SCAN+rVV10", "starting_structure": "a measured one from the Crystallography Open Database"}, "ground_state": {"method": "r²SCAN+rVV10", "program": "our DFT code", "energy_above_hull_meV_per_atom": 191, "magnetic_order": "none"}, "run_times": {"this_property": ["Our DFT code, r²SCAN+rVV10 single point with Bader charges (72 atoms, 64 k-points): 45 s on 16 vCPUs (AMD EPYC)."]}}